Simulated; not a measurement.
{"material": "amorphous Ta₀.₇Sr₀.₃O₂.₀₅ on Ge", "family": "amorphous insulators on silicon, germanium and other cubic channels", "design": {"channel": "Ge", "host": "Ta", "guest": "Sr", "share": 0.3, "nitrogen": 0}, "what": "one periodic stack of amorphous Ta₀.₇Sr₀.₃O₂.₀₅ and Ge(001), with two interfaces", "formula": "Sr12Ta28Ge88O98", "method": "A stack is periodic, with two abrupt interfaces on Ge(001), and has no native oxide, interlayer, hydrogen or fixed charge. The insulator has just enough extra anions to take the electrons of the faces' cut bonds. The insulator was melted and quenched between the faces by the learned potential PET-MAD, with every mass set to 25 u, under restraints that keep the channel whole, its back bonds free of anions, the anions apart and the film unpolarised. Then r²SCAN relaxed it for up to about eight steps at one k-point, with the channel's inner planes held, and lined up the two sides by the potentials at their atoms. The insulator's edges are medians over 6 cells of the glass alone, which PET-MAD quenched and r²SCAN relaxed. They are from PBE0 with 1/ε∞ of exact exchange, in one snapshot of PET-MAD's zero-point and 300 K vibrations. The channel's edges are HSE06's at r²SCAN's lattice, with the valence edge raised as spin–orbit coupling raises r²SCAN's. The code is our DFT code, but for the channel's lattice and spin–orbit shift and the glass's ε∞, which are VASP's.", "check_against_measurements": {"summary": "This method failed its check, against internal photoemission from one group on 12 channels and photoemission from seven groups on silicon. Between channels, a change in the insulator's conduction edge over the channel's valence edge was 0.68 eV off (root mean square), where 0.5 was allowed and predicting no change gives 0.70. A change of insulator was 0.69 eV off for electrons, against 0.64, and 0.87 for holes, against 0.92. Without silica, both were about twice as far off as predicting no change. Against internal photoemission, the conduction edges of insulators other than silica lay 0.5 eV too low on silicon, on average, and 0.5 eV too high on germanium. Barriers for holes were 0.7 eV too high on average, and Al₂O₃'s and HfO₂'s on silicon 0.9 to 2.3 eV too high. Nine of the alloy channels weren't compared, SiGe among them. The channel's gap, which the barrier for electrons subtracts, is unchecked, as are the density, the permittivity and the bonds.", "properties": {}}, "caveats": ["The potential feels no long-range field, and it sets where the ions near the interface end up, and so the interface's dipole. Melting eight pairs again in r²SCAN moved their mean barriers by up to 0.7 eV, and the standard errors leave that out.", "A stack has a gap if r²SCAN gives it over 0.3 eV at its one k-point. The others are averaged in, and the mean is unsound if they are the majority.", "By our own rule, a cell is partly crystallised if its cations' strongest Bragg peak is over half a perfect crystal's. Glassy ones have 0.15 to 0.4 of it, and some lie between.", "The hybrid's gaps of these glasses can miss those of real films by about 2 eV either way. Silica's is 9.9 eV against a measured 8.9 (Afanas'ev and Stesmans, 2000)."], "this_stack": {"electron_barrier_ev": 2.531, "hole_barrier_ev": 2.98, "r2scan_gap_at_one_k_point_ev": 0.415}, "mean_of_all_stacks": {"electron_barrier_ev": 2.226, "hole_barrier_ev": 3.285, "percent_with_a_gap": 100.0}, "partly_crystallised": false, "strongest_bragg_peak_of_the_cations": 0.206, "mean_atom_of_the_channel_faces": {"bonds_to_insulator_anions": 2.0, "bonds_to_insulator_cations": 0.0, "bonds_along_the_face": 0.0, "share_with_under_four_bonds": 0.062}, "largest_force_left_ev_angstrom": 0.154, "quench_ps": 13.8, "structure_from_learned_potential": {"lattice_angstrom": [[11.361, 0.0, 0.0], [0.0, 11.361, 0.0], [0.0, 0.0, 34.986]], "sites_fractional": [["Ge", 0.9816, 0.9793, 0.4033], ["Ge", 0.2739, 0.2686, 0.4067], ["Ge", 0.977, 0.4796, 0.4104], ["Ge", 0.2561, 0.7576, 0.4186], ["Ge", 0.4838, 0.9677, 0.4132], ["Ge", 0.7466, 0.2667, 0.4035], ["Ge", 0.4637, 0.4897, 0.395], ["Ge", 0.7613, 0.7728, 0.4003], ["Ge", 0.1245, 0.3724, 0.3677], ["Ge", 0.3796, 0.1176, 0.3691], ["Ge", 0.1335, 0.8684, 0.3679], ["Ge", 0.3509, 0.6406, 0.3632], ["Ge", 0.6143, 0.3764, 0.3615], ["Ge", 0.8696, 0.1244, 0.3652], ["Ge", 0.6098, 0.8733, 0.3635], ["Ge", 0.8815, 0.6267, 0.3664], ["Ge", 0.9974, 0.2503, 0.326], ["Ge", 0.2498, 0.0008, 0.3268], ["Ge", 0.0054, 0.7518, 0.3256], ["Ge", 0.2419, 0.4993, 0.3249], ["Ge", 0.4957, 0.2417, 0.3246], ["Ge", 0.744, 0.9994, 0.3253], ["Ge", 0.494, 0.7447, 0.3237], ["Ge", 0.7515, 0.502, 0.3255], ["Ge", 0.125, 0.125, 0.2841], ["Ge", 0.375, 0.375, 0.2841], ["Ge", 0.125, 0.625, 0.2841], ["Ge", 0.375, 0.875, 0.2841], ["Ge", 0.625, 0.125, 0.2841], ["Ge", 0.875, 0.375, 0.2841], ["Ge", 0.625, 0.625, 0.2841], ["Ge", 0.875, 0.875, 0.2841], ["Ge", 0.0, 0.0, 0.2435], ["Ge", 0.25, 0.25, 0.2435], ["Ge", 0.0, 0.5, 0.2435], ["Ge", 0.25, 0.75, 0.2435], ["Ge", 0.5, 0.0, 0.2435], ["Ge", 0.75, 0.25, 0.2435], ["Ge", 0.5, 0.5, 0.2435], ["Ge", 0.75, 0.75, 0.2435], ["Ge", 0.125, 0.375, 0.203], ["Ge", 0.375, 0.125, 0.203], ["Ge", 0.125, 0.875, 0.203], ["Ge", 0.375, 0.625, 0.203], ["Ge", 0.625, 0.375, 0.203], ["Ge", 0.875, 0.125, 0.203], ["Ge", 0.625, 0.875, 0.203], ["Ge", 0.875, 0.625, 0.203], ["Ge", 0.0, 0.25, 0.1624], ["Ge", 0.25, 0.0, 0.1624], ["Ge", 0.0, 0.75, 0.1624], ["Ge", 0.25, 0.5, 0.1624], ["Ge", 0.5, 0.25, 0.1624], ["Ge", 0.75, 0.0, 0.1624], ["Ge", 0.5, 0.75, 0.1624], ["Ge", 0.75, 0.5, 0.1624], ["Ge", 0.125, 0.125, 0.1218], ["Ge", 0.375, 0.375, 0.1218], ["Ge", 0.125, 0.625, 0.1218], ["Ge", 0.375, 0.875, 0.1218], ["Ge", 0.625, 0.125, 0.1218], ["Ge", 0.875, 0.375, 0.1218], ["Ge", 0.625, 0.625, 0.1218], ["Ge", 0.875, 0.875, 0.1218], ["Ge", 0.0076, 0.9916, 0.0811], ["Ge", 0.2533, 0.2523, 0.0801], ["Ge", 0.0003, 0.5001, 0.0778], ["Ge", 0.2514, 0.7516, 0.0796], ["Ge", 0.5054, 0.9979, 0.0786], ["Ge", 0.7557, 0.247, 0.0818], ["Ge", 0.4954, 0.5032, 0.0828], ["Ge", 0.7531, 0.7506, 0.0774], ["Ge", 0.1337, 0.378, 0.0373], ["Ge", 0.3904, 0.1379, 0.0402], ["Ge", 0.1225, 0.8645, 0.0359], ["Ge", 0.3803, 0.6287, 0.0398], ["Ge", 0.6319, 0.385, 0.0475], ["Ge", 0.8844, 0.1193, 0.0433], ["Ge", 0.6348, 0.8816, 0.0341], ["Ge", 0.8847, 0.6307, 0.0339], ["Ge", 0.0203, 0.2271, 0.0019], ["Ge", 0.2464, 0.0196, 0.0052], ["Ge", 0.9999, 0.751, 0.9849], ["Ge", 0.2337, 0.5334, 0.9981], ["Ge", 0.5271, 0.2691, 0.0016], ["Ge", 0.7902, 0.9936, 0.9952], ["Ge", 0.5274, 0.7252, 0.9974], ["Ge", 0.7314, 0.5108, 0.0014], ["Ta", 0.95, 0.2251, 0.6432], ["Ta", 0.8459, 0.3691, 0.4792], ["O", 0.1308, 0.1191, 0.9836], ["Ta", 0.5845, 0.725, 0.9093], ["Ta", 0.9201, 0.9431, 0.7999], ["O", 0.1848, 0.7092, 0.8482], ["O", 0.9139, 0.9136, 0.6043], ["O", 0.0112, 0.8379, 0.676], ["O", 0.4439, 0.2854, 0.8989], ["O", 0.9258, 0.811, 0.8367], ["O", 0.0051, 0.7489, 0.9352], ["O", 0.9772, 0.0591, 0.7609], ["O", 0.6662, 0.2329, 0.8975], ["O", 0.0776, 0.3067, 0.6244], ["O", 0.2318, 0.8585, 0.6554], ["Ta", 0.291, 0.0789, 0.5728], ["Ta", 0.001, 0.1668, 0.8574], ["O", 0.8283, 0.3421, 0.6247], ["Ta", 0.172, 0.0282, 0.7766], ["Ta", 0.4271, 0.5863, 0.7607], ["Ta", 0.7685, 0.2823, 0.5756], ["O", 0.3452, 0.7027, 0.6059], ["O", 0.0766, 0.8603, 0.7852], ["O", 0.0029, 0.0243, 0.4486], ["O", 0.4707, 0.7544, 0.9516], ["O", 0.618, 0.0456, 0.8529], ["O", 0.1987, 0.1972, 0.7643], ["O", 0.6165, 0.3324, 0.5881], ["O", 0.8404, 0.4034, 0.9023], ["O", 0.3741, 0.8632, 0.4303], ["Ta", 0.3777, 0.8539, 0.6327], ["O", 0.2789, 0.0266, 0.5244], ["O", 0.2893, 0.5193, 0.9505], ["O", 0.2083, 0.2321, 0.5635], ["O", 0.6617, 0.8646, 0.9206], ["O", 0.5652, 0.6389, 0.7295], ["O", 0.5338, 0.2017, 0.6577], ["Ta", 0.2024, 0.1074, 0.926], ["Ta", 0.8254, 0.5284, 0.8705], ["O", 0.5645, 0.9962, 0.4533], ["Ta", 0.4722, 0.2923, 0.6144], ["O", 0.7479, 0.4763, 0.8273], ["O", 0.4179, 0.1521, 0.7309], ["O", 0.4362, 0.1607, 0.5835], ["Sr", 0.9684, 0.2815, 0.7603], ["O", 0.8971, 0.2463, 0.8242], ["O", 0.8033, 0.8955, 0.769], ["O", 0.1301, 0.2705, 0.8562], ["Ta", 0.0577, 0.9031, 0.6313], ["O", 0.5259, 0.5692, 0.4337], ["O", 0.3218, 0.4545, 0.774], ["Ta", 0.5908, 0.781, 0.7032], ["O", 0.3769, 0.3832, 0.4181], ["O", 0.9339, 0.2397, 0.4819], ["O", 0.8454, 0.8981, 0.4122], ["O", 0.736, 0.148, 0.5456], ["Ta", 0.5265, 0.0794, 0.6991], ["O", 0.5231, 0.545, 0.9107], ["O", 0.8487, 0.3849, 0.4132], ["Sr", 0.2319, 0.1194, 0.6811], ["O", 0.6222, 0.1951, 0.9703], ["O", 0.3072, 0.9932, 0.8004], ["O", 0.1758, 0.0227, 0.6066], ["Sr", 0.7777, 0.0388, 0.4764], ["Ta", 0.0559, 0.7073, 0.8186], ["Ta", 0.2153, 0.672, 0.5749], ["O", 0.9646, 0.4838, 0.4614], ["O", 0.7408, 0.3969, 0.9671], ["O", 0.3627, 0.2617, 0.8177], ["Ta", 0.3017, 0.2757, 0.8679], ["O", 0.4499, 0.3728, 0.9737], ["Sr", 0.1416, 0.6051, 0.9065], ["O", 0.867, 0.1781, 0.8933], ["O", 0.0151, 0.0711, 0.6555], ["O", 0.4851, 0.4273, 0.6558], ["O", 0.0612, 0.0621, 0.9033], ["O", 0.722, 0.2592, 0.4536], ["O", 0.9394, 0.264, 0.9613], ["O", 0.1023, 0.7722, 0.5962], ["Ta", 0.647, 0.4008, 0.788], ["O", 0.6828, 0.1149, 0.7064], ["O", 0.541, 0.9229, 0.7268], ["O", 0.282, 0.3348, 0.7112], ["Ta", 0.6258, 0.619, 0.4723], ["Ta", 0.4148, 0.4355, 0.924], ["Sr", 0.8737, 0.896, 0.9063], ["Ta", 0.2166, 0.3729, 0.5949], ["O", 0.2588, 0.7355, 0.5308], ["O", 0.2199, 0.2666, 0.9263], ["O", 0.7369, 0.805, 0.6878], ["O", 0.4292, 0.9954, 0.6615], ["O", 0.7587, 0.3965, 0.7509], ["O", 0.5077, 0.7703, 0.8673], ["O", 0.307, 0.1022, 0.8838], ["Ta", 0.3325, 0.448, 0.6753], ["O", 0.7227, 0.731, 0.4477], ["O", 0.6378, 0.6214, 0.9803], ["O", 0.2999, 0.4408, 0.8799], ["O", 0.9108, 0.26, 0.693], ["O", 0.5029, 0.7692, 0.6581], ["O", 0.1176, 0.6252, 0.9839], ["Ta", 0.7293, 0.1616, 0.8522], ["O", 0.1659, 0.5087, 0.5668], ["O", 0.7116, 0.4892, 0.4864], ["O", 0.3776, 0.3993, 0.5826], ["O", 0.3891, 0.9302, 0.585], ["Sr", 0.4805, 0.8914, 0.8117], ["Sr", 0.5374, 0.0553, 0.9194], ["Ta", 0.351, 0.2937, 0.7631], ["O", 0.8873, 0.8806, 0.9808], ["O", 0.7873, 0.0748, 0.9514], ["Sr", 0.693, 0.3332, 0.6876], ["O", 0.5397, 0.6881, 0.5085], ["O", 0.3077, 0.2827, 0.6382], ["O", 0.3443, 0.5769, 0.709], ["Sr", 0.4301, 0.8689, 0.5123], ["O", 0.6547, 0.2549, 0.814], ["O", 0.9442, 0.024, 0.5289], ["Sr", 0.1612, 0.7602, 0.7248], ["Ta", 0.7801, 0.2545, 0.9395], ["O", 0.3718, 0.7265, 0.7749], ["O", 0.8484, 0.0338, 0.8411], ["O", 0.0746, 0.6245, 0.7743], ["Sr", 0.1074, 0.1313, 0.496], ["O", 0.3062, 0.0061, 0.9572], ["O", 0.8533, 0.1444, 0.6031], ["O", 0.7277, 0.9157, 0.5377], ["O", 0.737, 0.6499, 0.8922], ["O", 0.5171, 0.3441, 0.7542], ["Sr", 0.8599, 0.9764, 0.7063], ["O", 0.5442, 0.5358, 0.7962], ["O", 0.0711, 0.0537, 0.826], ["O", 0.835, 0.3713, 0.5362], ["Ta", 0.8328, 0.0023, 0.5643], ["O", 0.2221, 0.4954, 0.6398], ["O", 0.2156, 0.2151, 0.4468], ["O", 0.1984, 0.9711, 0.7279], ["O", 0.9755, 0.5821, 0.8549]]}, "structure_after_r2scan": {"lattice_angstrom": [[11.361, 0.0, 0.0], [0.0, 11.361, 0.0], [0.0, 0.0, 34.986]], "sites_fractional": [["Ge", 0.9816, 0.9822, 0.4043], ["Ge", 0.2766, 0.2597, 0.4074], ["Ge", 0.9799, 0.4839, 0.4092], ["Ge", 0.2781, 0.7738, 0.4223], ["Ge", 0.4971, 0.9845, 0.4077], ["Ge", 0.7616, 0.2546, 0.4084], ["Ge", 0.468, 0.4821, 0.4007], ["Ge", 0.7632, 0.7728, 0.4005], ["Ge", 0.1279, 0.3731, 0.3684], ["Ge", 0.3804, 0.1201, 0.3651], ["Ge", 0.1394, 0.868, 0.3701], ["Ge", 0.3592, 0.6385, 0.3671], ["Ge", 0.6217, 0.37, 0.3668], ["Ge", 0.872, 0.1214, 0.3639], ["Ge", 0.6162, 0.8723, 0.3613], ["Ge", 0.879, 0.6248, 0.3655], ["Ge", 0.0, 0.2518, 0.3263], ["Ge", 0.2482, 0.9988, 0.3263], ["Ge", 0.007, 0.7537, 0.3267], ["Ge", 0.2473, 0.5016, 0.3264], ["Ge", 0.5011, 0.2466, 0.3251], ["Ge", 0.746, 0.9992, 0.3242], ["Ge", 0.4937, 0.7428, 0.3242], ["Ge", 0.7493, 0.4976, 0.3265], ["Ge", 0.125, 0.125, 0.2841], ["Ge", 0.375, 0.375, 0.2841], ["Ge", 0.125, 0.625, 0.2841], ["Ge", 0.375, 0.875, 0.2841], ["Ge", 0.625, 0.125, 0.2841], ["Ge", 0.875, 0.375, 0.2841], ["Ge", 0.625, 0.625, 0.2841], ["Ge", 0.875, 0.875, 0.2841], ["Ge", 0.0, 0.0, 0.2435], ["Ge", 0.25, 0.25, 0.2435], ["Ge", 0.0, 0.5, 0.2435], ["Ge", 0.25, 0.75, 0.2435], ["Ge", 0.5, 0.0, 0.2435], ["Ge", 0.75, 0.25, 0.2435], ["Ge", 0.5, 0.5, 0.2435], ["Ge", 0.75, 0.75, 0.2435], ["Ge", 0.125, 0.375, 0.203], ["Ge", 0.375, 0.125, 0.203], ["Ge", 0.125, 0.875, 0.203], ["Ge", 0.375, 0.625, 0.203], ["Ge", 0.625, 0.375, 0.203], ["Ge", 0.875, 0.125, 0.203], ["Ge", 0.625, 0.875, 0.203], ["Ge", 0.875, 0.625, 0.203], ["Ge", 0.0, 0.25, 0.1624], ["Ge", 0.25, 0.0, 0.1624], ["Ge", 0.0, 0.75, 0.1624], ["Ge", 0.25, 0.5, 0.1624], ["Ge", 0.5, 0.25, 0.1624], ["Ge", 0.75, 0.0, 0.1624], ["Ge", 0.5, 0.75, 0.1624], ["Ge", 0.75, 0.5, 0.1624], ["Ge", 0.125, 0.125, 0.1218], ["Ge", 0.375, 0.375, 0.1218], ["Ge", 0.125, 0.625, 0.1218], ["Ge", 0.375, 0.875, 0.1218], ["Ge", 0.625, 0.125, 0.1218], ["Ge", 0.875, 0.375, 0.1218], ["Ge", 0.625, 0.625, 0.1218], ["Ge", 0.875, 0.875, 0.1218], ["Ge", 0.005, 0.9941, 0.0818], ["Ge", 0.2508, 0.253, 0.0808], ["Ge", 0.9988, 0.5005, 0.0789], ["Ge", 0.2494, 0.7525, 0.0804], ["Ge", 0.5025, 0.9993, 0.0796], ["Ge", 0.7523, 0.2493, 0.0833], ["Ge", 0.4937, 0.5036, 0.084], ["Ge", 0.7506, 0.7507, 0.0784], ["Ge", 0.1278, 0.3753, 0.0381], ["Ge", 0.3849, 0.137, 0.0407], ["Ge", 0.1177, 0.8649, 0.0371], ["Ge", 0.3769, 0.6264, 0.0412], ["Ge", 0.6245, 0.3809, 0.0486], ["Ge", 0.8782, 0.1222, 0.0451], ["Ge", 0.6291, 0.8806, 0.0357], ["Ge", 0.8782, 0.6272, 0.0357], ["Ge", 0.0103, 0.228, 0.003], ["Ge", 0.2375, 0.0203, 0.0076], ["Ge", 0.9919, 0.7507, 0.9899], ["Ge", 0.2275, 0.5322, 0.0017], ["Ge", 0.5183, 0.2678, 0.0026], ["Ge", 0.7839, 0.9934, 0.9992], ["Ge", 0.5234, 0.723, 0.0002], ["Ge", 0.7242, 0.507, 0.0041], ["Ta", 0.9413, 0.1986, 0.6453], ["Ta", 0.8714, 0.3709, 0.4803], ["O", 0.1202, 0.1177, 0.9865], ["Ta", 0.5726, 0.7268, 0.9113], ["Ta", 0.9041, 0.9357, 0.8039], ["O", 0.1695, 0.7035, 0.8528], ["O", 0.9171, 0.8868, 0.6056], ["O", 0.9939, 0.8188, 0.6827], ["O", 0.43, 0.2853, 0.9011], ["O", 0.9121, 0.8049, 0.841], ["O", 0.9935, 0.7437, 0.9402], ["O", 0.9622, 0.0503, 0.7649], ["O", 0.6515, 0.2238, 0.8997], ["O", 0.0783, 0.2784, 0.6331], ["O", 0.219, 0.8269, 0.6639], ["Ta", 0.2834, 0.0413, 0.576], ["Ta", 0.9876, 0.1614, 0.8602], ["O", 0.8212, 0.3126, 0.6255], ["Ta", 0.1564, 0.0202, 0.7798], ["Ta", 0.4157, 0.5701, 0.7622], ["Ta", 0.7665, 0.2518, 0.575], ["O", 0.3348, 0.678, 0.615], ["O", 0.0618, 0.8529, 0.7895], ["O", 0.9848, 0.0493, 0.4477], ["O", 0.4637, 0.7543, 0.9551], ["O", 0.6049, 0.0436, 0.853], ["O", 0.1838, 0.1893, 0.7666], ["O", 0.6111, 0.2957, 0.5883], ["O", 0.8164, 0.3989, 0.9029], ["O", 0.3977, 0.8796, 0.4292], ["Ta", 0.3633, 0.8295, 0.639], ["O", 0.2715, 0.986, 0.528], ["O", 0.2773, 0.5178, 0.9536], ["O", 0.1955, 0.1923, 0.5671], ["O", 0.6544, 0.8623, 0.9244], ["O", 0.5618, 0.6224, 0.7338], ["O", 0.5207, 0.1805, 0.6597], ["Ta", 0.1903, 0.1067, 0.9287], ["Ta", 0.8077, 0.5247, 0.8712], ["O", 0.5988, 0.0402, 0.4384], ["Ta", 0.4662, 0.2674, 0.6144], ["O", 0.7375, 0.4766, 0.8261], ["O", 0.4083, 0.1427, 0.735], ["O", 0.4229, 0.1306, 0.5871], ["Sr", 0.9469, 0.2716, 0.7614], ["O", 0.8812, 0.2379, 0.8262], ["O", 0.7849, 0.8891, 0.774], ["O", 0.1156, 0.2664, 0.8598], ["Ta", 0.0499, 0.8725, 0.6377], ["O", 0.5297, 0.5469, 0.4423], ["O", 0.3004, 0.4468, 0.7748], ["Ta", 0.5835, 0.7667, 0.7084], ["O", 0.3732, 0.3769, 0.4208], ["O", 0.9992, 0.2891, 0.4909], ["O", 0.8606, 0.8833, 0.4158], ["O", 0.74, 0.114, 0.5462], ["Ta", 0.5104, 0.064, 0.7024], ["O", 0.5079, 0.548, 0.913], ["O", 0.8677, 0.3721, 0.416], ["Sr", 0.2176, 0.107, 0.6834], ["O", 0.6102, 0.1905, 0.9712], ["O", 0.2917, 0.9847, 0.8035], ["O", 0.1761, 0.9849, 0.6128], ["Sr", 0.7776, 0.011, 0.476], ["Ta", 0.0416, 0.7003, 0.823], ["Ta", 0.1978, 0.62, 0.5895], ["O", 0.9728, 0.5037, 0.4588], ["O", 0.7327, 0.3915, 0.97], ["O", 0.3469, 0.2607, 0.8195], ["Ta", 0.2883, 0.2752, 0.8698], ["O", 0.4423, 0.3743, 0.9755], ["Sr", 0.1251, 0.5993, 0.9108], ["O", 0.853, 0.1747, 0.8956], ["O", 0.0066, 0.0448, 0.6585], ["O", 0.4824, 0.4068, 0.6543], ["O", 0.0478, 0.0618, 0.9066], ["O", 0.7657, 0.243, 0.4595], ["O", 0.9311, 0.2651, 0.9621], ["O", 0.0878, 0.7241, 0.6091], ["Ta", 0.6332, 0.3964, 0.7887], ["O", 0.6669, 0.0981, 0.7097], ["O", 0.5269, 0.9077, 0.7314], ["O", 0.2718, 0.3248, 0.7118], ["Ta", 0.6384, 0.6154, 0.4754], ["Ta", 0.4015, 0.4363, 0.926], ["Sr", 0.8659, 0.8935, 0.9107], ["Ta", 0.2048, 0.3345, 0.5965], ["O", 0.2374, 0.6789, 0.5441], ["O", 0.2092, 0.2654, 0.9301], ["O", 0.7292, 0.7929, 0.6934], ["O", 0.4071, 0.9785, 0.6669], ["O", 0.7446, 0.3837, 0.7512], ["O", 0.4931, 0.7818, 0.8711], ["O", 0.2953, 0.1026, 0.8863], ["Ta", 0.3305, 0.4301, 0.6741], ["O", 0.7057, 0.74, 0.4467], ["O", 0.6333, 0.6197, 0.9834], ["O", 0.2842, 0.4395, 0.8827], ["O", 0.8918, 0.2277, 0.6948], ["O", 0.4961, 0.7583, 0.6632], ["O", 0.1102, 0.6243, 0.9901], ["Ta", 0.7168, 0.1592, 0.854], ["O", 0.1358, 0.4643, 0.5721], ["O", 0.7487, 0.5036, 0.4877], ["O", 0.3648, 0.3661, 0.5821], ["O", 0.3849, 0.8992, 0.59], ["Sr", 0.4704, 0.8846, 0.811], ["Sr", 0.5172, 0.052, 0.9183], ["Ta", 0.3336, 0.2866, 0.7643], ["O", 0.8817, 0.8813, 0.9856], ["O", 0.7836, 0.0751, 0.9557], ["Sr", 0.6834, 0.3149, 0.6877], ["O", 0.5563, 0.6747, 0.5143], ["O", 0.3027, 0.2665, 0.6411], ["O", 0.347, 0.556, 0.7083], ["Sr", 0.3955, 0.8034, 0.5255], ["O", 0.6391, 0.2559, 0.8166], ["O", 0.9637, 0.0082, 0.5301], ["Sr", 0.15, 0.7483, 0.7302], ["Ta", 0.7677, 0.2497, 0.9416], ["O", 0.3581, 0.7125, 0.7738], ["O", 0.8356, 0.0276, 0.8453], ["O", 0.0598, 0.616, 0.7791], ["Sr", 0.1188, 0.1177, 0.4954], ["O", 0.2944, 0.0052, 0.9595], ["O", 0.8604, 0.1188, 0.6024], ["O", 0.7538, 0.8832, 0.5349], ["O", 0.7205, 0.6469, 0.8931], ["O", 0.499, 0.346, 0.7551], ["Sr", 0.8484, 0.9669, 0.71], ["O", 0.5244, 0.5257, 0.801], ["O", 0.0575, 0.0463, 0.8296], ["O", 0.8252, 0.3457, 0.5366], ["Ta", 0.8485, 0.9758, 0.5631], ["O", 0.2233, 0.4833, 0.6371], ["O", 0.2405, 0.1784, 0.4454], ["O", 0.181, 0.9623, 0.7314], ["O", 0.9607, 0.5774, 0.8589]]}, "definitions": "The barrier for holes is the channel's valence edge less the insulator's, and that for electrons is the insulator's conduction edge less the channel's. By our own rule, the glass's valence edge passes over one filled level for every 20 anions, which in oxides usually puts it 0.2 to 0.7 eV under the highest, and with nitrogen can put it further. Its conduction edge passes over up to as many empty levels that are spread over fewer than ten atoms.", "run_times": ["r²SCAN and HSE06 on the channel's crystal in our DFT code (8 atoms): 44 s on 16 vCPUs (Intel Xeon).", "melt, quench and vibrations of the glass with PET-MAD, 6 runs (97 atoms): 880 to 2,720 s each on 4 vCPUs (AMD EPYC, Intel Xeon).", "r²SCAN relaxation of the glass in our DFT code, 6 runs (97 atoms): 278 to 784 s each on 16 vCPUs (AMD EPYC, Intel Xeon).", "levels of the glass in our DFT code, once with HSE06 and twice with dielectric-dependent PBE0, 6 runs (97 atoms): 227 to 385 s each on 16 vCPUs (AMD EPYC, Intel Xeon).", "melt and quench of the insulator on the channel with PET-MAD, 10 runs (226 atoms): 531 to 2,724 s each on 16 vCPUs (AMD EPYC, Intel Xeon).", "r²SCAN relaxation of the stack in our DFT code, 10 runs (226 atoms): 193 to 867 s each on 16 vCPUs (AMD EPYC, Intel Xeon)."]}